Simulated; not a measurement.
{"material": "Fm-3m ZrO₂(111) on monolayer SnS₂", "what": "A dielectric film's permittivity, and the inverse capacitance of its ideal interface, calculated in r²SCAN+rVV10", "check_against_measurements": "The interface capacitance from this method failed its check against measurements, so it is only an ideal, abrupt interface's and shouldn't be taken for a real device's. On six measured capacitors it did worse than guessing, being about 60 m²/F too low for two of amorphous Al₂O₃, for which sapphire stood in, and from 7 too low to 9 too high for the others. The permittivities were far better than guessing, but also missed the bars that were set beforehand: the static one through a few crystals with soft modes, and the electronic one narrowly.", "cell": {"method": "Both lattices are from r²SCAN+rVV10 in VASP, and the channel is strained to fit the film. This is the pair's smallest fit, whose faces needn't be those that would grow. The learned potential PET-MAD, with D3's dispersion, relaxed 32 placings and chose the endings and how the two lie, on a thicker channel that was then cut to one layer. r²SCAN+rVV10 in our DFT code then relaxed the stack to 0.01 eV/Å, within any symmetry that it nearly had, and with the channel's furthest plane of atoms held where that potential left it. The DFT runs have no spin. It wasn't searched for unstable modes, and nothing tests whether the two would react.", "film": {"bulk_lattice_lengths_A": [5.081, 5.081, 5.081], "atoms": 24, "thickness_between_outer_atoms_A": 22.0, "plane_at_the_interface_before_relaxing": "1 O"}, "channel": {"bulk_lattice_lengths_A": [3.664, 3.664, 5.928], "atoms": 3, "thickness_between_outer_atoms_A": 3.0, "plane_at_the_interface_before_relaxing": "1 S", "strain_in_the_plane": "−1.9% and −1.9%"}, "shortest_distance_across": "3.23 Å, from the channel's S to the film's O"}, "warnings": ["The film meets the channel with a bare cut of its crystal, whose atoms lack neighbours. A real, passivated face may lie further off, and each Å of vacuum adds 11.3 m²/F."], "definitions": "The permittivity is along the film's normal. For a film of thickness t, 1/C per area is t/(ε ε₀) plus this one interface's inverse capacitance, and a capacitor's other interface adds its own. t counts from where the film would begin if all its atoms had the density of its middle, and each Å by which that plane is moved into the film adds 11.29/ε m²/F. A negative value only means that the film acts thinner than t. The added oxide thickness is the same quantity in Å of SiO₂. The channel's quantum capacitance is left out, and is a further term in series, which can be far larger. Here t counts from 1.74 Å above the channel's highest atom. Our DFT code's own output counts t from the input's dielectric_boundary, midway between the two sides, so it prints another value.", "with_relaxed_ions": {"method": "r²SCAN+rVV10, on 8×8 k-points with 0.026 eV of Fermi–Dirac smearing. A charged sheet over the film draws in 3×10¹² electrons per cm², and the values come from a straight line through the potential's change in the film. The ions relax in its field, at 0 K, with the film free along its normal and in shear but clamped in its plane. Constant forces cancel those that the first relaxation left.", "program": "Our DFT code (PAW, 500 eV)", "known_error": "The permittivity was a median of 4% from measurements at room temperature, on 39 crystals, but four of the five measured above 30 came out 18 to 110% too high. The inverse capacitance failed its check, and in trials on about 40 stacks a thicker film, a tighter relaxation or an electrode's finer k-mesh moved it by up to 0.8 m²/F, but for one that then fell into another structure.", "warnings": ["Some of these results are doubtful; see the notes after them."], "errors_from_the_lines_bend_and_any_leak_alone": {"permittivity": 0.2, "inverse_capacitance_m2_per_F": 0.02}, "static_permittivity": 37.4, "inverse_interface_capacitance_m2_per_F": 4.6, "added_oxide_thickness_A": 1.6, "notes_on_the_results": {"warnings": ["So high a permittivity rests on a soft mode, and is very sensitive to the lattice and the temperature."]}}, "with_frozen_ions": {"method": "r²SCAN+rVV10, on 8×8 k-points with 0.026 eV of Fermi–Dirac smearing. A charged sheet over the film draws in 3×10¹² electrons per cm², and the values come from a straight line through the potential's change in the film. The ions are frozen.", "program": "Our DFT code (PAW, 500 eV)", "known_error": "The permittivity was 5% too high on average, against 36 measured crystals. This inverse capacitance wasn't compared with measurements. A k-mesh twice as fine moved it by up to 0.3 m²/F on ten electrodes. VASP repeated it within 0.5 on five of the six stacks that had a value in both codes.", "errors_from_the_lines_bend_and_any_leak_alone": {"permittivity": 0.02, "inverse_capacitance_m2_per_F": 0.08}, "electronic_permittivity": 5.34, "inverse_interface_capacitance_m2_per_F": 5.4, "added_oxide_thickness_A": 1.9}, "bulk_crystal": {"method": "The dielectric response of the film's bulk crystal in r²SCAN+rVV10, along the film's normal, at 0 K and in a fixed cell", "program": "our DFT code", "known_error": "Against measurements, the electronic value was 5% too high on average (41 crystals). The static one was a median of 5% off (43), but up to 60% too high where a mode is soft, and over three times too high in rutile.", "pressure_at_this_lattice_GPa": -0.4, "static_permittivity": 37.8, "electronic_permittivity": 5.33}, "structure": {"about": "As relaxed above. The first 24 atoms are the film's.", "cell_in_the_plane_A": [[3.593, 0.0], [-1.796, 3.111]], "symbols": "O Zr O O Zr O O Zr O O Zr O O Zr O O Zr O O Zr O O Zr O S Sn S", "positions_A": "1.80 1.04 33.42; 0.00 2.07 32.64; -1.80 3.11 31.90; 0.00 2.07 30.50; 1.80 3.11 29.76; 1.80 1.04 29.02; 0.00 0.00 27.55; 1.80 1.04 26.81; 0.00 2.07 26.08; 1.80 1.04 24.62; 0.00 2.07 23.89; 0.00 0.00 23.15; 0.00 2.07 21.69; 0.00 0.00 20.96; 1.80 1.04 20.22; 0.00 0.00 18.76; 1.80 1.04 18.03; 0.00 2.07 17.30; 1.80 1.04 15.82; 0.00 2.07 15.09; 0.00 0.00 14.35; 0.00 2.07 12.94; 0.00 0.00 12.20; 1.80 1.04 11.44; 0.00 2.07 6.00; 1.80 1.04 7.49; 3.59 0.00 8.97"}, "run_times": ["structure search with the learned potential PET-MAD and D3 (30 atoms): 66 s on 16 vCPUs (Intel Xeon).", "r²SCAN+rVV10 relaxation of the stack in our DFT code (27 atoms): 19 s on 16 vCPUs (AMD EPYC).", "r²SCAN+rVV10 gating of the stack with frozen ions in our DFT code (27 atoms): 32 s on 16 vCPUs (AMD EPYC).", "r²SCAN+rVV10 gating of the stack with relaxed ions in our DFT code (27 atoms): 149 s on 16 vCPUs (AMD EPYC).", "r²SCAN+rVV10 dielectric response of the bulk crystal in our DFT code (3 atoms): 14 s on 16 vCPUs (AMD EPYC)."]}